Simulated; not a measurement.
{"formula": "Ir2CrGe", "space_group": "I4/mmm", "property": "electric field gradients and quadrupole couplings", "method": {"name": "r²SCAN", "program": "dft", "known_error": "These runs use the DFT code's usual PAW data, as the ground state did."}, "notes": ["The gradients are for atoms at rest. Vzz is the tensor's principal value of largest size. A coupling is the size of eQVzz/h, for the isotope's tabulated quadrupole moment Q (Stone, IAEA, INDC(NDS)-0833, 2021).", "Spin–orbit coupling is left out, which can move the gradients at and beside Ir. In our tests it moved some heavy elements' by next to nothing, and Bi's in Bi₂Se₃ by over half.", "The gradients are those of the magnetic state, whose order, uneven filling of the orbitals or slight distortion can give a site a gradient or an asymmetry that the structure's symmetry forbids. Where it makes a site's atoms differ, the largest is given. An NQR line leaves out the hyperfine field of that order, which would split it.", "The remaining notes are on the crystal's structure and ground state.", "r²SCAN puts the magnetic metals Cr, Fe and Co too low in energy beside many of their compounds, so one that has been made can seem unstable, most of all where that element is among its competing phases.", "r²SCAN can give a metal moments that are too large, or that the real one lacks, and can choose the wrong order."], "caution": "Some of these results are doubtful; see the notes after them.", "values": {"sites": {"Ir": {"Vzz_1e21_V_per_m2": 11.3, "asymmetry": 0.0, "Vzz_axis": "along c", "isotope": "191Ir", "quadrupole_coupling_size_MHz": 223, "highest_NQR_line_MHz": 111}, "Cr": {"Vzz_1e21_V_per_m2": -1.65, "asymmetry": 0.0, "isotope": "53Cr", "quadrupole_coupling_size_MHz": 5.97, "highest_NQR_line_MHz": 2.98}, "Ge": {"Vzz_1e21_V_per_m2": 1.02, "asymmetry": 0.0, "isotope": "73Ge", "quadrupole_coupling_size_MHz": 4.82, "highest_NQR_line_MHz": 0.803}}}, "structure": {"cell": {"a": 3.943, "c": 7.12}, "sites": [["Ir", "4d", 0, 0.5, 0.25], ["Cr", "2a", 0, 0, 0], ["Ge", "2b", 0, 0, 0.5]], "relaxed_in": "r²SCAN", "starting_structure": "a calculated one from the Alexandria database"}, "ground_state": {"method": "r²SCAN", "program": "dft", "energy_above_hull_meV_per_atom": 12, "magnetic_order": "antiferromagnetic"}, "notes_on_the_results": {"notes": ["By Löwdin's projections in the DFT code, Ir's d orbitals hold 8.08 electrons, and dxy + dx²−y² − (dxz + dyz)/2 − dz² is −0.11, with z along the axis of Vzz. These counts move charge from anions to cations, so they compare only between sites with like neighbours, and to about 0.03 electron. A positive imbalance makes Vzz more positive, but uneven p orbitals, which aren't counted, often outweigh it.", "The gradient at Ir is less sure than the known error says.", "At Cr and Ge, a coarser mesh of k-points may change the gradient by up to a quarter, or by 0.04 × 10²¹ V/m² where it is small."]}, "run_times": {"this_property": ["r²SCAN single point with electric field gradients (8 atoms, 3,584 k-points, spin-polarised): 29 s on 16 vCPUs (AMD EPYC).", "r²SCAN single point with electric field gradients on a coarser k-mesh as a check (8 atoms, 1,690 k-points, spin-polarised): 96 s on 4 vCPUs (Intel Xeon).", "r²SCAN single point (8 atoms, 810 k-points, spin-polarised): 36 s on 4 vCPUs (AMD EPYC).", "Together these used 17 vCPU-minutes."]}}